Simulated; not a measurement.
{"formula": "Ba4TiAs4", "space_group": "P-43n", "property": "surface energy and band edges", "of": {"face": "(2 1 0)", "terminations": ["BaAs (out of Ba5As), with Ba4As (out of Ba5As) at 0.65 Å, BaAs at 1.08 Å, BaAs5 at 1.41 Å, Ti at 1.80 Å, Ba5As (out of Ba5As2) at 2.32 Å and Ba2As5 at 2.66 Å beneath it as cut", "As (out of Ba5As2), with Ba at 1.02 Å, As at 1.28 Å, Ba (out of Ba5As) at 1.62 Å, Ti at 1.91 Å, 4 Ba (out of Ba5As) at 2.29 Å and As at 2.55 Å beneath it as cut"]}, "method": {"name": "r²SCAN+rVV10 on a slab", "program": "dft", "known_error": "In our r²SCAN tests on ten faces, ionisation energies were 0.8 eV too low on average and up to 1.7 (MgO and ZnO), and seven faces' affinities 0.4 eV off on average and up to 1.2; the surface energy is untested."}, "notes": ["The band edges are the crystal's own, and leave out the face's states in the gap, which either side may hold.", "The cut isn't flat, but goes round some atoms.", "The cut breaks 13.3 Ba–As (3.31 to 3.54 Å) and 0.2 Ti–As (2.48 Å) bonds per nm², for the two new faces together.", "The slab's two sides differ, so its energy and stress are their means, and any pair of numbers is in the order of the terminations.", "The slab is bare and stoichiometric. A learned potential (PET-OMat) chose its cut and starting positions, from which r²SCAN+rVV10 relaxed it, with its middle held. A reconstruction may have been missed.", "The remaining notes are on the crystal's structure and ground state.", "The gap in r²SCAN+rVV10 is typically 20 to 30% too narrow, by our tests."], "caution": "Some of these results are doubtful; see the notes after them.", "structure": {"cell": {"a": 13.456}, "sites": [["Ba", "8e", 0.1485, 0.1485, 0.1485], ["Ba", "24i", 0.0924, 0.3515, 0.8635], ["Ti", "2a", 0, 0, 0], ["Ti", "6c", 0.25, 0.5, 0], ["As", "8e", 0.394, 0.394, 0.394], ["As", "24i", 0.105, 0.3513, 0.612]], "relaxed_in": "r²SCAN+rVV10", "starting_structure": "a measured one from the Crystallography Open Database", "slab": {"atoms": 216, "thickness_A": 18.1, "surface_cell": {"a": 13.46, "b": 30.09, "gamma": 90.0}}}, "values": {"mean_surface_energy_J_per_m2": 0.8, "ionisation_energy_eV": [3.37, 3.38], "electron_affinity_eV": [2.09, 2.1], "filled_surface_states_above_valence_top_eV": 0.46, "empty_surface_states_below_conduction_bottom_eV": 0.7, "mean_tensile_surface_stress_averaged_over_directions_N_per_m": 0.3, "outer_atoms_move_out_from_slab_middle_A": [{"As": -0.2, "Ba": 0.05}, {"As": -0.18}]}, "ground_state": {"method": "r²SCAN+rVV10", "program": "dft", "energy_above_hull_meV_per_atom": 0, "magnetic_order": "none"}, "notes_on_the_results": {"notes": ["The slab has a gap of at most 0.2 eV, because its faces have states of their own or charge passes between them. Moments or a larger reconstruction could widen the gap and lower the energy.", "HSE06 wasn't run on this slab, and so gives no band edges, but it gives the crystal a gap of 1.62 eV.", "Another cut of this face gives 0.78 J/m², as the mean of its two sides."]}, "run_times": {"this_property": ["The learned potential PET-OMat, first guess at the structure, which DFT may not use (72 atoms): 10 s on 4 vCPUs (AMD EPYC).", "The learned potential PET-OMat, screening and relaxations of candidate slabs, 6 runs: from 8 s (at most 128 atoms) to 5.0 min (at most 200 atoms, 4 faces) on 16 vCPUs (AMD EPYC), summing to 13 min.", "r²SCAN+rVV10 single point, 19 runs: from 27 s (72 atoms, 3×3×3 k-mesh) to 12 min (144 atoms, 25 k-points, cell with vacuum) on 16 vCPUs, summing to 57 min.", "r²SCAN+rVV10 single point, 10 runs (cell with vacuum): from 3.9 min (216 atoms, 3 k-points) to 30 min (216 atoms, 10 k-points) on 32 vCPUs, summing to 2.4 h.", "r²SCAN+rVV10 relaxation in a fixed cell, 5 runs (cell with vacuum): from 61 s (72 atoms, 4 k-points, 5 steps) to 11 min (144 atoms, 2 k-points, 5 steps) on 16 vCPUs, summing to 33 min.", "r²SCAN+rVV10 relaxation in a fixed cell, 4 runs (cell with vacuum): from 7.7 min (216 atoms, 2 k-points, 6 steps) to 36 min (216 atoms, 6 k-points, 6 steps) on 32 vCPUs (Intel Xeon), summing to 65 min.", "r²SCAN+rVV10 single point with band energies, 2 runs: 22 s (72 atoms, 4 k-points, bands at 1 k-point) and 10 min (144 atoms, 9 k-points, bands at 14 k-points, cell with vacuum) on 16 vCPUs (AMD EPYC).", "r²SCAN+rVV10 single point with band energies, 3 runs (216 atoms, cell with vacuum): from 25 min (3 k-points, bands at 10 k-points) to 54 min (10 k-points, bands at 10 k-points) on 32 vCPUs (Intel Xeon), summing to 1.8 h.", "HSE06 single point (72 atoms, 4 k-points): 41 s on 32 vCPUs (AMD EPYC).", "HSE06 single point (72 atoms, 4 k-points, cell with vacuum): 5.9 min on 16 vCPUs (AMD EPYC).", "HSE06 single point, out of memory (144 atoms, 2 k-points, cell with vacuum): 11 s on 16 vCPUs (AMD EPYC).", "Together these used 199 vCPU-hours.", "These runs were for 6 cuts of its faces together."]}}